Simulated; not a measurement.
{"formula": "BaRhN", "space_group": "P4_2/mmc", "property": "orbital make-up of the electronic states", "method": {"name": "r²SCAN, with Löwdin's projections of the states", "program": "our DFT code", "known_error": "In our tests on 61 crystals, our DFT code and VASP agreed within 0.05 eV on a centre and 1 point on a share nine times in ten, but another choice of orbitals often changes a share by 10 to 60% of itself, and typically moves a centre by 0.1 eV, or by 0.3 for an early metal's d and 0.7 for a metal's p."}, "notes": ["Our DFT code projects the states on free atoms' orbitals, made orthogonal by Löwdin's method, and our own script averages over energy, so counts and shares are approximate.", "A shell's centre is the mean energy of the middle 80% of its filled states, over all its element's atoms, and its marks are the means around their 10% and 90% points. Its count includes its share of the bonds, so a formally empty shell has one too.", "What a shell has below the lowest energy that is counted, as in the 2s bands of N, O and F, is left out, so its count can be short.", "Energies are from the Fermi level, and states are counted down to −12 eV, or −17 for Ba 5p. A shell may have gaps between its marks, so its centre is a mean and needn't be a level. Weight in a distant band can pull a mark far out, and the centre too.", "Densities of states are of both spins, and are converged to about 5%, except beside narrow peaks and in dips. Those at the Fermi level are averaged over about 0.1 eV, so beside a steep edge they take in its tail.", "The rest of the states lies in shells that aren't named, such as most elements' outer s, or in no orbital, as between the atoms. Most metals' empty p shells aren't projected on, so their neighbours' counts and shares take in part of that weight.", "The empty d shell of Ba is projected on for the shares, and not for the counts.", "The d shell of Ba is wide enough to take in part of the neighbours' states, so its weight at the Fermi level can be too high.", "These states are calculated without spin–orbit coupling, which would split Ba 5p."], "values": {"filled_shells": {"Ba 5p": {"electrons_per_atom": 6.0, "centre_eV": -12.88, "lower_mark_eV": -13.8, "upper_mark_eV": -11.9}, "Rh 4d": {"electrons_per_atom": 8.0, "centre_eV": -2.18, "lower_mark_eV": -4.9, "upper_mark_eV": -0.9}, "N 2p": {"electrons_per_atom": 4.1, "centre_eV": -3.77, "lower_mark_eV": -6.0, "upper_mark_eV": -1.2}}, "states_at_the_fermi_level_per_eV_per_atom": 0.35, "mean_states_per_eV_per_atom_in_ranges_from_the_fermi_level": {"−1.5 to 0 eV": 0.75, "−0.3 to 0 eV": 0.43, "0 to 0.3 eV": 0.35, "0 to 1.5 eV": 0.34}, "shares_at_the_fermi_level_percent": {"Rh 4d": 51, "N 2p": 27, "Ba 5d": 16, "the rest": 6}, "states_at_the_fermi_level_per_eV_per_atom_of_its_element": {"Ba 5d": 0.17, "Rh 4d": 0.54, "N 2p": 0.29}}, "structure": {"cell": {"a": 3.797, "c": 8.576}, "sites": [["Ba", "2e", 0, 0, 0.25], ["Rh", "2b", 0.5, 0.5, 0], ["N", "2c", 0, 0.5, 0]], "relaxed_in": "r²SCAN", "starting_structure": "a calculated one from the Open Quantum Materials Database"}, "ground_state": {"method": "r²SCAN", "program": "our DFT code", "energy_above_hull_meV_per_atom": 32, "magnetic_order": "none"}, "notes_on_the_results": {"notes": ["Within 1.5 eV of the Fermi level the density of states, per eV and atom and averaged over about 0.1 eV, is highest (1.87) at the lower end of that range. Within 1.5 eV of the Fermi level it is lowest (0.30) at +0.80 eV.", "The remaining notes are on the crystal's structure and ground state.", "The crystal lies 32 meV per atom above another structure of this formula, one from our own calculations in space group P4/mmm."]}, "run_times": {"this_property": ["Our DFT code, r²SCAN single point with density of states, 2 runs (6 atoms, 324 k-points, 2,312-point k-mesh for the density of states): 27 to 28 s each on 4 vCPUs (AMD EPYC).", "Of these, the runs added for the analysis of the shells (methods run: r²SCAN) used 1.9 vCPU-minutes.", "Of these, the runs added for the analysis of the Fermi level (methods run: r²SCAN) used 1.8 vCPU-minutes.", "A calculation may also rest on runs that weren't added for it."]}}